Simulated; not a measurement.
{"formula": "Ca4Ti4O11", "space_group": "P1", "property": "refractive index and optical absorption", "method": {"name": "r²SCAN+U by independent particles, moved to HSE06's gap, without excitons, local fields, phonons or spin–orbit coupling", "program": "dft", "known_error": "We have no test on magnets, and in our tests on 54 other crystals with direct gaps over 1.2 eV, it missed the refractive index measured below the gap by 3% on average."}, "notes": ["HSE06 can hold up moments and open a false gap in a compound that is really a metal, as many with one d electron or a mixed valence are.", "The onsets share the error of HSE06's gap. In our tests on seven magnetic oxides of Ti or V, HSE06's gap was 0.9 to 2.2 eV wider than the measured one.", "The remaining notes are on the crystal's structure and ground state.", "r²SCAN+U can choose the wrong magnetic order, or give one to a crystal that really has none.", "A U can give moments to a compound with one d electron that really has none, as it does the metal SrVO₃, and VO₂, whose ions really pair."], "caution": "Some of these results are doubtful; see the notes after them.", "values": {"refractive_index_at_long_wavelengths": 2.46, "electronic_permittivity": 6.06, "refractive_index_at_589_nm": 2.47, "refractive_index_at_589_nm_by_polarisation": {"at 10° from c": 2.1, "at 15° from a": 2.37, "at 12° from b": 2.87}, "birefringence_at_long_wavelengths": 0.125, "birefringence_at_589_nm": 0.768, "abbe_number": null, "onset_of_direct_absorption_at_1_per_μm_eV": 1.12, "onset_above_band_gap_eV": 0.51, "onset_of_direct_absorption_at_10_per_μm_eV": 1.82, "direct_absorption_at_589_nm_per_μm": 10, "efficiency_of_an_ideal_solar_cell_0.5_μm_thick_by_direct_absorption_percent": 13.6}, "structure": {"cell": {"a": 5.392, "b": 5.497, "c": 7.632, "alpha": 90.22, "beta": 89.75, "gamma": 89.52}, "sites": [["Ca", "1a", 0, 0, 0], ["Ca", "1a", 0.0035, 0.0814, 0.4978], ["Ca", "1a", 0.5033, 0.595, 0.5011], ["Ca", "1a", 0.5252, 0.4962, 0.0164], ["Ti", "1a", 0.0119, 0.541, 0.2529], ["Ti", "1a", 0.504, 0.0456, 0.2566], ["Ti", "1a", 0.5132, 0.0259, 0.7626], ["Ti", "1a", 1.0031, 0.5452, 0.7554], ["O", "1a", 0.0932, 0.5562, 1.0037], ["O", "1a", 0.2081, 0.8579, 0.7125], ["O", "1a", 0.2215, 0.8345, 0.2923], ["O", "1a", 0.3054, 0.339, 0.2978], ["O", "1a", 0.4206, 0.0747, 1.0061], ["O", "1a", 0.5761, 0.0313, 0.5051], ["O", "1a", 0.6934, 0.7453, 0.7983], ["O", "1a", 0.7223, 0.7579, 0.217], ["O", "1a", 0.7779, 0.25, 0.7957], ["O", "1a", 0.8022, 0.2547, 0.2135], ["O", "1a", 0.9395, 0.5208, 0.5028]], "relaxed_in": "r²SCAN+U (U = 1.4 eV on Ti)", "starting_structure": "a calculated one from the Open Quantum Materials Database"}, "ground_state": {"method": "r²SCAN+U", "program": "dft", "energy_above_hull_meV_per_atom": 72, "magnetic_order": "antiferromagnetic"}, "notes_on_the_results": {"notes": ["Every transition is moved up by 0.52 eV, which makes the least direct gap 0.91 eV, as in HSE06. The band gap in HSE06 is 0.61 eV, and without phonons nothing is absorbed between the two.", "The transition across r²SCAN+U's least direct gap is forbidden or nearly so: its Kane energy 2|p|²/m is under 0.01 eV. The first transition at that point whose mean Kane energy is 1 eV or more lies 2.98 eV higher.", "The polarisations' onsets lie close together: their spread, from where one reaches 1 per μm to where all do, is 0.08 eV.", "Up to 8 eV, the mean ε₂, smoothed, has peaks of 3.2 at 2.3 eV and 6.4 at 5.4 eV.", "Light of 589 nm lies above the direct gap, so the index there is the real part of a complex one, which we haven't tested and which can change fast with the wavelength. The mean index doesn't rise from 656 nm to 486, where it is 2.38 and 2.01, so it has no Abbe number.", "Sunlight (AM1.5G) offers 61.9 mA/cm² above the band gap of 0.61 eV, of which a film 500 nm thick on a mirror, with no reflection at its front, absorbs 44.9 by direct transitions. With only the radiative loss of a perfect absorber with that gap, a film's efficiency would be 13.6%. With so indirect a gap a real film also absorbs with a phonon's help, as silicon does, and could be far more efficient. That is as uncertain as the absorption near the edge.", "The shift exceeds the gap that it corrects, so the strength of the absorption near the edge is uncertain. Where that absorption is strong, the index is uncertain too, even at long wavelengths. In a magnet one shift for all transitions is crude, and those within an ion's own shell, which colour many such crystals, are missing."]}, "run_times": {"this_property": ["HSE06 single point with band energies, 3 runs (38 atoms, 18 k-points, spin-polarised): from 15 min (bands at 3 k-points) to 33 min (bands at 7 k-points) on 16 vCPUs (AMD EPYC), summing to 69 min.", "PBEsol+U single point, 2 runs (38 atoms, 6 k-points, spin-polarised): 25 to 60 s each on 4 vCPUs (AMD EPYC).", "PBEsol+U search for the lowest filling of the orbitals (38 atoms, 6 k-points, spin-polarised, light settings): 2.1 min on 4 vCPUs (AMD EPYC).", "r²SCAN+U single point with independent-particle optics, 2 runs (38 atoms, 96 k-points, spin-polarised): 5.5 min (1 k-point for the optics, 123 empty bands) and 2.0 h (183 empty bands) on 16 vCPUs (AMD EPYC).", "Together these used 53 vCPU-hours."]}}